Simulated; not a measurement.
{"formula": "NiAuZn", "space_group": "P2_1/m", "property": "orbital make-up of the electronic states", "method": {"name": "r²SCAN, with Löwdin's projections of the states", "program": "our DFT code", "known_error": "In our tests on 61 crystals, our DFT code and VASP agreed within 0.05 eV on a centre and 1 point on a share nine times in ten, but another choice of orbitals often changes a share by 10 to 60% of itself, and typically moves a centre by 0.1 eV, or by 0.3 for an early metal's d and 0.7 for a metal's p."}, "notes": ["Our DFT code projects the states on free atoms' orbitals, made orthogonal by Löwdin's method, and our own script averages over energy, so counts and shares are approximate.", "A shell's centre is the mean energy of the middle 80% of its filled states, over all its element's atoms, and its marks are the means around their 10% and 90% points. Its count includes its share of the bonds, so a formally empty shell has one too.", "In our tests against measurement (in arXiv:1505.05245 and arXiv:2007.11150), r²SCAN put the d states of Zn and Cd 1.6 to 3.2 eV too high.", "Energies are from the Fermi level, and states are counted down to −12 eV, or −17 for Zn 3d. A shell may have gaps between its marks, so its centre is a mean and needn't be a level. Weight in a distant band can pull a mark far out, and the centre too.", "Densities of states are of both spins, and are converged to about 5%, except beside narrow peaks and in dips. Those at the Fermi level are averaged over about 0.1 eV, so beside a steep edge they take in its tail.", "The rest of the states lies in shells that aren't named, such as most elements' outer s, or in no orbital, as between the atoms. Most metals' empty p shells aren't projected on, so their neighbours' counts and shares take in part of that weight.", "These states are calculated without spin–orbit coupling, which would split Au 5d."], "values": {"filled_shells": {"Ni 3d": {"electrons_per_atom": 9.0, "centre_eV": -1.36, "lower_mark_eV": -3.3, "upper_mark_eV": -0.5}, "Au 5d": {"electrons_per_atom": 9.7, "centre_eV": -5.04, "lower_mark_eV": -6.8, "upper_mark_eV": -3.0}, "Zn 3d": {"electrons_per_atom": 10.0, "centre_eV": -7.54, "lower_mark_eV": -7.9, "upper_mark_eV": -6.5}}, "states_at_the_fermi_level_per_eV_per_atom": 0.42, "mean_states_per_eV_per_atom_in_ranges_from_the_fermi_level": {"−1.5 to 0 eV": 1.39, "−0.3 to 0 eV": 0.52, "0 to 0.3 eV": 0.36, "0 to 1.5 eV": 0.32}, "shares_at_the_fermi_level_percent": {"Ni 3d": 57, "Au 5d": 7, "Zn 3d": 1, "the rest": 35}, "states_at_the_fermi_level_per_eV_per_atom_of_its_element": {"Ni 3d": 0.73, "Au 5d": 0.089, "Zn 3d": 0.008}}, "structure": {"cell": {"a": 3.733, "b": 3.873, "c": 6.03, "beta": 107.82}, "sites": [["Ni", "2e", 0.2479, 0.25, 0.496], ["Au", "2e", 0.9082, 0.25, 0.8208], ["Zn", "2e", 0.6071, 0.25, 0.2115]], "relaxed_in": "r²SCAN", "starting_structure": "a calculated one from the Alexandria database"}, "ground_state": {"method": "r²SCAN", "program": "our DFT code", "energy_above_hull_meV_per_atom": 36, "magnetic_order": "none"}, "notes_on_the_results": {"notes": ["Within 1.5 eV of the Fermi level the density of states, per eV and atom and averaged over about 0.1 eV, is highest (2.36) at −0.85 eV. It stays above half of that from −1.98 to −0.53 eV, which reaches beyond those 1.5 eV. Within 1.5 eV of the Fermi level it is lowest (0.22) at the upper end of that range.", "The remaining notes are on the crystal's structure and ground state.", "The crystal's structure is within 0.1 Å of space group Cmcm."]}, "run_times": {"this_property": ["Our DFT code, r²SCAN single point with density of states (6 atoms, 540 k-points, 3,876-point k-mesh for the density of states): 24 s on 16 vCPUs (AMD EPYC)."]}}